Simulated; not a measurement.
{"formula": "Zr2Ni17", "space_group": "R-3m", "property": "Bader charges", "method": {"name": "r²SCAN, with Bader's analysis of the density", "program": "our DFT code", "known_error": "In our tests on over 100 crystals, our DFT code's and VASP's mean charges of an element differed by 0.01 e in the median, and by about 0.3 e at most, in perchlorates, where our DFT code's match a calculation with all the electrons."}, "notes": ["Sites are numbered by element in the order of the structure's list, and are given only where an element's atoms differ by 0.05 e or more.", "A Bader charge is not an oxidation state: in a salt it's usually smaller, and in an alloy it also counts how the atoms share the space.", "Our own script averages the atoms' charges, and gives any maximum of the density on a bond between two like atoms of a non-metal or metalloid to those atoms.", "Electrons between the atoms, as in an electride, count as an atom's unless the density has a maximum there.", "The remaining notes are on the crystal's structure and ground state.", "r²SCAN can give a metal moments that are too large, or that the real one lacks, and can choose the wrong order."], "structure": {"cell": {"a": 8.081, "c": 11.826}, "sites": [["Zr", "6c", 0, 0, 0.3372], ["Ni", "6c", 0, 0, 0.1006], ["Ni", "9d", 0.5, 0, 0.5], ["Ni", "18f", 0.3023, 0, 0], ["Ni", "18h", 0.1647, 0.8353, 0.4875]], "relaxed_in": "r²SCAN", "starting_structure": "a calculated one from the Alexandria database"}, "values": {"mean_charges_e": {"Zr": 1.81, "Ni": -0.21}, "charges_of_unlike_sites_e": {"Ni1": -0.07, "Ni2": -0.19, "Ni3": -0.23, "Ni4": -0.26}, "mean_basin_volumes_Å3": {"Zr": 13.4, "Ni": 11.5}}, "ground_state": {"method": "r²SCAN", "program": "our DFT code", "energy_above_hull_meV_per_atom": 44, "magnetic_order": "ferromagnetic"}, "run_times": {"this_property": ["Our DFT code, r²SCAN single point with Bader charges (19 atoms, 432 k-points, spin-polarised): 73 s on 16 vCPUs (Intel Xeon)."]}}